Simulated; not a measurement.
{"formula": "FeAl", "space_group": "Imma", "property": "magnetic moments under pressure", "method": {"name": "r²SCAN, from cells of slightly less and more volume with the shape and atoms relaxed, at 0 K", "program": "dft", "known_error": "In our tests of r²SCAN on three strongly magnetic metals, the net moment's fall with pressure was within 12% of the measured one in two of them, but three times too small in YFe₂, and in 29 crystals whose d ln m/d ln V was 1 or more, another meta-GGA found no magnetic order in half, and typically differed by a factor of two in the rest."}, "notes": ["The remaining notes are on the crystal's structure and ground state.", "r²SCAN puts the magnetic metals Cr, Fe and Co too low in energy beside many of their compounds, so one that has been made can seem unstable, most of all where that element is among its competing phases.", "A non-collinear magnetic order, of which none was calculated, may be lower.", "r²SCAN can give a metal moments that are too large, or that the real one lacks, and can choose the wrong order."], "caution": "The crystal's structure or ground state is in some doubt; see the notes after the results.", "values": {"log_moment_slope_with_log_volume": 0.86, "hydrostatic_bulk_modulus_GPa": 138}, "measured": ["Measured on FeAl (Pm-3m): bulk modulus 138 GPa (298 K, isothermal).", "Measured on FeAl (B2, Pm-3m): bulk modulus 150 GPa."], "structure": {"cell": {"a": 3.106, "b": 4.005, "c": 8.205}, "sites": [["Fe", "4e", 0, 0.25, 0.1391], ["Al", "4e", 0, 0.25, 0.6141]], "relaxed_in": "r²SCAN", "starting_structure": "a calculated one from the Alexandria database"}, "ground_state": {"method": "r²SCAN", "program": "dft", "energy_above_hull_meV_per_atom": 4, "magnetic_order": "antiferromagnetic"}, "notes_on_the_results": {"notes": ["With 2% less and more volume (steps of 0.02 in ln V), and the shape and atoms relaxed, in the same magnetic order, the pressure changes by +2.87 and −2.64 GPa, which is a bulk modulus of 138 GPa. Each 1% of volume changes a by 0.39%, b by 0.31% and c by 0.30%.", "The integral of the spin density's size, which is 1.34 μB per atom, changes by −1.73% when squeezed and by +1.70% when stretched, so d ln m/d ln V is 0.86.", "The remaining notes are on the crystal's structure and ground state.", "In its magnetic order, a distortion strains the crystal by up to 1.0%, which is averaged out in the structure that is given."]}, "run_times": {"this_property": ["r²SCAN relaxation in a fixed cell, 9 runs (8 atoms, 972 k-points, spin-polarised): from 8 s (1 step) to 28 s (4 steps) on 16 vCPUs, summing to 2.1 min."]}}